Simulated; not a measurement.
{"formula": "BiZnO3", "space_group": "P-1", "property": "elastic stiffness", "method": {"name": "r²SCAN, from the stresses under strains of about 1% with the atoms relaxed, at 0 K", "program": "dft", "known_error": "In our tests of r²SCAN on semiconductors and insulators without moments, the bulk modulus was typically 6% from the measured one (167 crystals), and the shear modulus 4%, mostly too high (57)."}, "notes": ["The constants are the independent ones, in Voigt's notation, with x along a and y in the plane of a and b.", "The first three moduli are a polycrystal's, as Hill's means of Reuss's and Voigt's bounds, and they give the sound speeds and the Debye temperature. The hydrostatic bulk modulus is a single crystal's, in the limit of zero pressure. The minimum conductivity is Cahill's estimate of what vibrations alone would carry in the same solid fully disordered, at high temperature, and isn't the crystal's.", "An elastically stable crystal can still have unstable vibrations.", "The values leave out spin–orbit coupling.", "The remaining notes are on the crystal's structure and ground state.", "The gap of an oxide of Zn, Cd, In or tetravalent Sn in r²SCAN is often half the real one."], "structure": {"cell": {"a": 5.495, "b": 5.685, "c": 7.997, "alpha": 91.88, "beta": 90.45, "gamma": 93.77}, "sites": [["Bi", "2i", 0.0096, 0.4442, 0.2133], ["Bi", "2i", 0.4919, 0.9465, 0.2765], ["Zn", "1a", 0, 0, 0], ["Zn", "1b", 0, 0, 0.5], ["Zn", "1e", 0.5, 0.5, 0], ["Zn", "1h", 0.5, 0.5, 0.5], ["O", "2i", 0.1114, 0.9082, 0.7275], ["O", "2i", 0.1657, 0.6957, 0.0391], ["O", "2i", 0.1938, 0.6559, 0.3975], ["O", "2i", 0.2814, 0.2384, 0.0989], ["O", "2i", 0.3395, 0.4503, 0.7558], ["O", "2i", 0.3434, 0.1665, 0.4741]], "relaxed_in": "r²SCAN", "starting_structure": "a calculated one from the Alexandria database"}, "values": {"bulk_modulus_GPa": 104, "shear_modulus_GPa": 50.4, "young_modulus_GPa": 130, "poisson_ratio": 0.29, "elastically_stable": true, "elastic_constants_GPa": {"C11": 207, "C12": 94.7, "C13": 63.9, "C22": 204, "C23": 87.6, "C33": 121, "C44": 69.4, "C55": 52.1, "C66": 50.4, "C14": -8.8, "C15": 2.1, "C16": 28.6, "C24": 4.1, "C25": 11.9, "C26": 5.9, "C34": -3.6, "C35": 12.2, "C36": 15.1, "C45": 0.8, "C46": -2.0, "C56": -1.9}, "density_g_per_cm3": 8.59, "hydrostatic_bulk_modulus_GPa": 94.6, "bulk_modulus_bounds_GPa": [94.6, 114], "shear_modulus_bounds_GPa": [47.3, 53.4], "universal_anisotropy_index": 0.85, "bulk_over_shear_modulus": 2.07, "young_moduli_along_x_y_z_GPa": [145, 123, 77.1], "linear_compressibilities_along_x_y_z_per_TPa": [2.92, 0.85, 6.8], "longitudinal_sound_speed_km_per_s": 4.47, "transverse_sound_speed_km_per_s": 2.42, "mean_sound_speed_km_per_s": 2.7, "debye_temperature_K": 347, "minimum_lattice_thermal_conductivity_W_per_m_K": 0.96}, "ground_state": {"method": "r²SCAN", "program": "dft", "energy_above_hull_meV_per_atom": 70, "magnetic_order": "none"}, "run_times": {"this_property": ["r²SCAN relaxation in a fixed cell for the elastic constants, 13 runs (20 atoms, 80 k-points): from 18 s to 64 s (both of those: 7 steps) on 16 vCPUs, summing to 9.4 min."]}}